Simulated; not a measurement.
{"formula": "BiInS3", "space_group": "P2_1/m", "property": "point defect", "of": {"defect": "Mg on In's site"}, "method": {"name": "DD-RSH-CAM supercell at one k-point, with the atoms held where r²SCAN+rVV10 left them after a search in PBEsol, and corrected for its size", "program": "VASP 6.6.1, with our DFT code for the band gap and the permittivities, and pydefect 0.10.1 for the correction", "known_error": "Four deep acceptors' levels were 0.4 to 1.2 eV deeper than measured."}, "notes": ["Charges from +1 to −1 were calculated, in a supercell of 50 atoms whose images lie 10.2 Å apart. There, at one mean-value k-point, away from Γ, VASP relaxed ten defect structures with PBEsol, and then, with r²SCAN+rVV10, the best at each charge that the defect held. A relaxation stops, often at its first step in the second functional, once it is predicted to gain under 4 meV more in the first or 8 meV in the second, and that gain is counted. One that runs out of steps may have up to 50 meV left. The size correction (after Kumagai and Oba) uses a static permittivity of 14 to 48 by axis.", "This Mg has no valence electron left to give once the defect's charge is −1, so at +1 the further holes are on the host's atoms. Only the nearest neighbours are listed, so longer bonds may be left out.", "The remaining notes are on the crystal's structure and ground state.", "Without spin–orbit coupling, the gap in r²SCAN+rVV10 of a compound of Pb, Bi or Po can be far wider than the real one, as it is in PbTe and Bi₂Te₃.", "With spin–orbit coupling a gap in r²SCAN+rVV10 is usually too narrow, so it needn't be nearer the real one than the gap without."], "caution": "The crystal's structure or ground state is in some doubt; see the notes after the results.", "structure": {"cell": {"a": 6.535, "b": 3.887, "c": 9.791, "beta": 92.66}, "sites": [["Bi", "2e", 0.1092, 0.25, 0.3512], ["In", "2e", 0.7436, 0.25, 0.9946], ["S", "2e", 0.0713, 0.25, 0.851], ["S", "2e", 0.4269, 0.25, 0.1474], ["S", "2e", 0.748, 0.25, 0.4799]], "relaxed_in": "r²SCAN+rVV10", "starting_structure": "a calculated one from the Materials Project"}, "values": {"host_band_gap_eV": 2.08, "stable_charges": [1, -1], "transition_levels": [{"charges": "+1/-1", "above_valence_band_eV": 0.55, "below_conduction_band_eV": 1.53}]}, "ground_state": {"method": "r²SCAN+rVV10", "program": "our DFT code", "energy_above_hull_meV_per_atom": 29, "magnetic_order": "none"}, "notes_on_the_results": {"notes": ["VASP then ran DD-RSH-CAM on two of the defect's structures and on the perfect cell, with the atoms held. Those are the states that were stable in r²SCAN or might become so, and the hybrid hasn't tested any other charge. The valence-band top is the perfect cell's highest level, moved by r²SCAN's step from its k-point to the true top, and the gap of 2.1 eV is DD-RSH-CAM's by our DFT code. These values leave out spin–orbit coupling, which narrows the ground state's gap by 0.50 eV. DD-RSH-CAM's share of exact exchange falls from 100% at short range to 11% at long range, which is the inverse of the crystal's electronic permittivity, and is half way between at 0.4 Å.", "As the Fermi level rises through the gap, the defect's charge goes from +1 to −1. (+1/−1) lies 0.55 eV above the valence-band top and 1.53 eV below the conduction-band bottom. It takes more than one electron at once (negative U), and there the charge 0 lies 0.53 eV higher by a hydrogen-like estimate.", "Counting from the valence-band top, the study from r²SCAN+rVV10's energies, in HSE06's gap of 2.0 eV, has (+1/−1) at 0.29 eV. That puts (+1/−1) 1.68 eV below HSE06's conduction-band bottom.", "At a charge of −1, it has 6 S at 2.57 to 2.70 Å, where In had 6 S at 2.61 to 2.71 Å. At a charge of +1, it has 6 S at 2.54 to 2.61 Å, where In had 6 S at 2.61 to 2.71 Å, and 2 S atoms have moved 0.9 to 1.0 Å off their sites, and two S have formed a bond of 2.10 Å.", "The remaining notes are on the crystal's structure and ground state.", "The crystal lies 29 meV per atom above another structure of this formula, one built by analogy with a form of InSbS₃, in space group Pnma."]}, "run_times": {"this_property": ["Our DFT code, r²SCAN DFPT permittivity and Born charges with their ground state (10 atoms, 60 k-points, further k-points of its own for the field's response): 39 s on 16 vCPUs (AMD EPYC).", "Our DFT code, RPA@r²SCAN dielectric matrix at one q-point with its ground state (10 atoms, 2 k-points, 1,036 empty bands, 150 eV screening cutoff): 19 s on 16 vCPUs (AMD EPYC).", "Our DFT code, DD-RSH-CAM single point (10 atoms, 36 k-points): 67 s on 16 vCPUs (AMD EPYC).", "Our DFT code, DD-RSH-CAM's screened stand-in single point with band energies (10 atoms, 36 k-points, bands at 5 k-points): 90 s on 16 vCPUs (AMD EPYC).", "Our DFT code, r²SCAN single point, 2 runs (10 atoms): 7 s (36 k-points) and 39 s (150 k-points) on 4 vCPUs.", "Our DFT code, r²SCAN single point with band energies (10 atoms, 36 k-points, bands at 102 k-points): 7 s on 16 vCPUs (Intel Xeon).", "Our DFT code, r²SCAN single point with band energies, 4 runs (10 atoms): from 8 s (72 k-points, bands at 4 k-points) to 15 s (36 k-points, bands at 46 k-points) on 4 vCPUs (Intel Xeon), summing to 48 s.", "Our DFT code, HSE06 single point with band energies (10 atoms, 36 k-points, bands at 5 k-points): 73 s on 16 vCPUs (AMD EPYC).", "Our DFT code, r²SCAN DFPT Γ-point phonons, permittivity and Born charges with their ground state (10 atoms, 60 k-points, further k-points of its own for the field's response): 84 s on 4 vCPUs (AMD EPYC 9R45).", "pydefect, finite-size charge corrections, 12 runs: 2 to 3 s each on 4 vCPUs (AMD EPYC), summing to 26 s.", "Its runs, timed or not, include those on the perfect crystal, and the semilocal search for the defect's structures."]}}